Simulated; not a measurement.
{"formula": "MgTe", "space_group": "P6_3mc", "property": "Pockels effect", "method": {"name": "r²SCAN perturbation theory for χ⁽²⁾, the Raman tensors and the Born charges, and r²SCAN+rVV10 finite displacements for the vibrations at Γ, in a clamped cell at 0 K and at low optical frequency", "program": "The DFT code, with our own scripts for combining those by Veithen, Gonze and Ghosez's formula", "known_error": "In our tests on ten bulk crystals with gaps over 1.5 eV in r²SCAN, a main entry was typically 16% from the measured one and 0.6 to 1.3 times it, but three or four times off against films of AlN and GaN, and other entries were rougher."}, "notes": ["r is in Voigt's notation, with x along a and z along c. Symmetry gives the entries that aren't listed, and all change sign in the inverted crystal.", "Each largest value is over all polarisations of the light and directions of the field. The field's sense, which isn't given, is the one that makes r positive, and its parts' signs follow that.", "A field E changes the refractive index n by −n³rE/2.", "The values leave out spin–orbit coupling.", "The remaining notes are on the crystal's structure and ground state.", "The gap in r²SCAN+rVV10 is typically 20 to 30% too narrow, by our tests.", "With spin–orbit coupling a gap in r²SCAN+rVV10 is usually too narrow, so it needn't be nearer the real one than the gap without."], "caution": "Some of these results are doubtful; see the notes after them.", "structure": {"cell": {"a": 4.559, "c": 7.426}, "sites": [["Mg", "2b", "1/3", "2/3", 0], ["Te", "2b", "1/3", "2/3", 0.3762]], "relaxed_in": "r²SCAN+rVV10", "starting_structure": "a measured one from the Crystallography Open Database"}, "values": {"largest_r_pm_per_V": 0.65, "largest_n3r_pm_per_V": 7.36, "largest_n3r_over_the_permittivity_along_the_field_pm_per_V": 0.98, "of_the_largest_r": {"light_polarised": "along c", "field": "along c", "electrons_part_pm_per_V": 1.48, "ions_part_pm_per_V": -0.83, "clamped_permittivity_along_the_field": 7.49, "vibrations_that_give_most": [{"frequency_cm-1": 238, "part_pm_per_V": -0.83, "kinetic_energy": "84% on Mg and 16% on Te"}]}, "r_pm_per_V": {"r33": -0.65, "r51": 0.57, "r13": 0.54}, "electrons_parts_pm_per_V": {"r33": -1.48, "r51": 0.79, "r13": 0.81}, "ions_parts_pm_per_V": {"r33": 0.83, "r51": -0.22, "r13": -0.27}, "refractive_indices_for_light_polarised": {"across c": 2.219, "along c": 2.241}}, "ground_state": {"method": "r²SCAN+rVV10", "program": "dft", "energy_above_hull_meV_per_atom": 0, "magnetic_order": "none"}, "notes_on_the_results": {"notes": ["The electrons' response keeps r²SCAN's own gap, which is about 3.2 eV on its k-mesh, though a mesh can miss the band edges. The cell is clamped, as above its acoustic resonances, so the part that a piezoelectric strain adds is left out.", "The product n³r is largest for about the same light and field as r.", "The ratio of n³r to the clamped permittivity along the field is largest for about the same light and field as r.", "The k-points, the basis and the real-space grids leave an error of up to about 20% of the largest entry of χ⁽²⁾ or of the Raman tensors. That is the program's own bound, whose part from the k-points was 2 to 25 times the true error in our tests."]}, "run_times": {"this_property": ["r²SCAN DFPT Raman tensors and χ⁽²⁾ with their ground state, 2 runs (4 atoms, 600-point k-mesh for the field's response in a reduced basis): 3.6 min (75 k-points) and 6.4 min (48 k-points) on 16 vCPUs.", "r²SCAN+rVV10 finite-difference Γ-point phonons with their ground state (4 atoms, 75 k-points): 57 s on 4 vCPUs (AMD EPYC).", "r²SCAN DFPT permittivity and Born charges with their ground state (4 atoms, 75 k-points, 600-point k-mesh for the field's response in a reduced basis): 2.5 min on 4 vCPUs (Intel Xeon).", "Together these used 2.9 vCPU-hours."]}}